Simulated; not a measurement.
{"material": "β-Al₀.₇₅In₀.₅Ga₀.₇₅O₃/β-Al₀.₅Ga₁.₅O₃ on β-Ga₂O₃(−201)", "family": "junctions of β-Ga₂O₃'s alloys", "design": {"substrate": "beta-Ga2O3", "face": "-201", "first": "beta-Al0.75In0.5Ga0.75O3", "second": "beta-Al0.5Ga1.5O3"}, "junction": "β-Al₀.₇₅In₀.₅Ga₀.₇₅O₃/β-Al₀.₅Ga₁.₅O₃ on β-Ga₂O₃(−201)", "structure": "β-gallia", "substrate": "β-Ga₂O₃", "face": "(−201)", "method": {"program": "dft", "version": "0.2.0 for most permittivities and relaxations of superlattices", "settings": "PAW at 520 eV. Each layer is relaxed in r²SCAN as a strained bulk crystal. Its band edges are those of a dielectric-dependent hybrid, which is PBE0 with its share of exact exchange set once to the inverse of the layer's electronic permittivity in r²SCAN. r²SCAN adds the shifts from a finer k-mesh and from spin–orbit coupling. The potentials at the atoms of an r²SCAN superlattice line up the two layers, whose middles are held while the interfaces relax, and the barriers are the mean of its two interfaces'."}, "check_against_measurements": {"summary": "The barrier for electrons was compared with 10 measured junctions of β-(Al,Ga)₂O₃ on β-Ga₂O₃ (Bhuiyan et al., 2020, 2021 and 2023; Wakabayashi et al., 2018), each a valence offset from photoemission plus measured gaps, with up to 52% Al, which was rounded to eighths. Its mean error was 0.07 eV in a value and 0.12 eV in a change between two junctions, but nine of the ten come from one laboratory and are uncertain by 0.15 to 0.2 eV, and four are on (100), which isn't offered here since its calculated value depends by up to 0.2 eV on where the alloy's cell is cut. The barrier for holes, on which the type of alignment rests, failed its check, and the face's effect, alloys with In or more Al, other substrates and the gaps are unchecked.", "properties": {"barrier for electrons": {"bar": "met", "least_change_taken_as_resolved": "0.2 eV"}}, "failed": {"barrier for holes": "an error in a change of 0.133 eV, against a bar of 0.06 and 0.125 for predicting no change"}}, "warnings": "An alloy is one small ordered cell, the interfaces are undoped, and the atoms don't vibrate. Whether a layer could be grown, or would relax its strain, separate or take another structure, is untested.", "definitions": "The barrier for electrons is the second layer's conduction edge less the first's, and that for holes is the first's valence edge less the second's. Of the four methods, the last is the result, and the only one that the check against measurements speaks of. The substrate only sets the lattice in the plane. Strain is positive under tension, against a lattice that in an alloy is interpolated linearly between calculated ones.", "barriers_from_the_first_layer_into_the_second_eV": {"r²SCAN": {"electrons": 0.077, "holes": 0.344}, "HSE06": {"electrons": 0.128, "holes": 0.335}, "dielectric-dependent hybrid": {"electrons": 0.129, "holes": 0.312}, "that hybrid with spin–orbit coupling": {"electrons": 0.129, "holes": 0.311}}, "calculated_alignment": "straddling (type I)", "layers": [{"material": "β-Al₀.₇₅In₀.₅Ga₀.₇₅O₃", "is_an_ordered_model_of_an_alloy": true, "strains_along_the_cell_vectors_in_the_plane_percent": [-2.07, -1.46], "principal_strains_in_the_plane_percent": [-2.07, -1.46], "strain_along_the_growth_percent": 1.88, "mean_bonds_A": {"In–O": 2.128, "Al–O": 1.963, "Al–O in tetrahedra": 1.797, "Ga–O in tetrahedra": 1.835}, "electronic_permittivity_r2scan": 3.53, "share_of_exact_exchange": 0.283, "orbitals_of_the_edges_r2scan": {"valence": {"O 2p": 0.971, "Al 3p": 0.011}, "conduction": {"O 2s": 0.271, "O 2p": 0.115, "In 5s": 0.23, "In 5p": 0.02, "Al 3s": 0.089, "Al 3p": 0.005, "Ga 4s": 0.263, "Ga 4p": 0.007}}, "gap_eV": {"r²SCAN": 2.822, "HSE06": 3.907, "dielectric-dependent hybrid": 4.968, "that hybrid with spin–orbit coupling": 4.969}, "structure_before_relaxing_A": {"symbols": ["O", "O", "O", "O", "O", "O", "O", "O", "O", "O", "O", "O", "In", "Al", "In", "Al", "Al", "Ga", "Ga", "Ga"], "cell": [[14.736743, 0.0, 0.0], [0.0, 3.039, 0.0], [3.493066, 0.0, 4.76209]], "positions": [[3.307452, 0.0, 1.033373], [10.675824, 1.5195, 1.033373], [13.073655, 0.0, 1.04766], [5.705284, 1.5195, 1.04766], [8.235087, 0.0, 1.261954], [15.603459, 1.5195, 1.261954], [9.994722, 0.0, 3.500136], [2.626351, 1.5195, 3.500136], [5.156154, 0.0, 3.71443], [12.524526, 1.5195, 3.71443], [14.922358, 0.0, 3.728716], [7.553986, 1.5195, 3.728716], [5.031451, 0.0, 0.028573], [12.399823, 1.5195, 0.028573], [13.198358, 0.0, 4.733517], [5.829987, 1.5195, 4.733517], [14.755267, 0.0, 1.833405], [7.386895, 1.5195, 1.833405], [3.474543, 0.0, 2.928685], [10.842914, 1.5195, 2.928685]]}, "structure_after_relaxing_A": {"symbols": ["O", "O", "O", "O", "O", "O", "O", "O", "O", "O", "O", "O", "In", "Al", "In", "Al", "Al", "Ga", "Ga", "Ga"], "cell": [[14.736743, 0.0, 0.0], [0.0, 3.039, 0.0], [3.438924, 0.0, 4.799761]], "positions": [[3.089335, 0.0, 1.100746], [10.900705, 1.5195, 0.989196], [13.217814, 0.0, 0.923237], [5.623313, 1.5195, 1.286931], [8.135733, 0.0, 1.349342], [15.516596, 1.5195, 1.304509], [10.026063, 0.0, 3.420957], [2.610803, 1.5195, 3.532904], [5.0115, -0.0, 3.914418], [12.531622, 1.5195, 3.52075], [15.066749, -0.0, 3.648395], [7.290497, 1.5195, 3.801365], [4.980362, 0.0, 0.026144], [12.569222, 1.5195, -0.038814], [13.206, 0.0, 4.752281], [5.606332, 1.5195, 4.8824], [14.766999, -0.0, 1.838997], [7.291185, 1.5195, 1.963509], [3.436348, -0.0, 2.952761], [10.879495, 1.5195, 2.827583]]}}, {"material": "β-Al₀.₅Ga₁.₅O₃", "is_an_ordered_model_of_an_alloy": true, "strains_along_the_cell_vectors_in_the_plane_percent": [0.95, 1.06], "principal_strains_in_the_plane_percent": [0.95, 1.06], "strain_along_the_growth_percent": -0.75, "mean_bonds_A": {"Al–O": 1.952, "Ga–O": 2.0, "Ga–O in tetrahedra": 1.849}, "electronic_permittivity_r2scan": 3.57, "share_of_exact_exchange": 0.28, "orbitals_of_the_edges_r2scan": {"valence": {"O 2p": 0.984, "Ga 3d": 0.01}, "conduction": {"O 2s": 0.305, "O 2p": 0.045, "Al 3s": 0.078, "Ga 4s": 0.562, "Ga 4p": 0.009}}, "gap_eV": {"r²SCAN": 3.244, "HSE06": 4.371, "dielectric-dependent hybrid": 5.409, "that hybrid with spin–orbit coupling": 5.409}, "structure_before_relaxing_A": {"symbols": ["O", "O", "O", "O", "O", "O", "O", "O", "O", "O", "O", "O", "Al", "Ga", "Al", "Ga", "Ga", "Ga", "Ga", "Ga"], "cell": [[14.736743, 0.0, 0.0], [0.0, 3.039, 0.0], [3.377972, 0.0, 4.624077]], "positions": [[3.282477, 0.0, 1.003425], [10.650848, 1.5195, 1.003425], [13.048335, 0.0, 1.017297], [5.679963, 1.5195, 1.017297], [8.204587, 0.0, 1.22538], [15.572959, 1.5195, 1.22538], [9.910128, 0.0, 3.398696], [2.541756, 1.5195, 3.398696], [5.066381, 0.0, 3.60678], [12.434753, 1.5195, 3.60678], [14.832239, 0.0, 3.620652], [7.463867, 1.5195, 3.620652], [5.030761, 0.0, 0.027744], [12.399132, 1.5195, 0.027744], [13.083955, 0.0, 4.596332], [5.715583, 1.5195, 4.596332], [14.710956, 0.0, 1.78027], [7.342584, 1.5195, 1.78027], [3.40376, 0.0, 2.843807], [10.772131, 1.5195, 2.843807]]}, "structure_after_relaxing_A": {"symbols": ["O", "O", "O", "O", "O", "O", "O", "O", "O", "O", "O", "O", "Al", "Ga", "Al", "Ga", "Ga", "Ga", "Ga", "Ga"], "cell": [[14.736743, 0.0, 0.0], [0.0, 3.039, 0.0], [3.438344, 0.0, 4.616815]], "positions": [[3.378862, -0.0, 0.982559], [10.616387, 1.5195, 1.002012], [13.048662, 0.0, 1.018522], [5.714154, 1.5195, 0.951101], [8.254055, -0.0, 1.183468], [15.601822, 1.5195, 1.215454], [9.921033, 0.0, 3.433347], [2.573265, 1.5195, 3.401361], [5.126425, -0.0, 3.598293], [12.460933, 1.5195, 3.665714], [14.796225, 0.0, 3.634257], [7.5587, 1.5195, 3.614803], [5.054068, 0.0, 0.006472], [12.36268, 1.5195, 0.022532], [13.121019, -0.0, 4.610343], [5.812408, 1.5195, 4.594283], [14.721225, 0.0, 1.770674], [7.374949, 1.5195, 1.746745], [3.453862, -0.0, 2.846142], [10.800138, 1.5195, 2.87007]]}}], "superlattice": {"thicknesses_A": {"β-Al₀.₅Ga₁.₅O₃": 13.9, "β-Al₀.₇₅In₀.₅Ga₀.₇₅O₃": 14.4}, "atoms_held": [1, 4, 7, 10, 13, 16, 19, 22, 25, 28, 31, 34, 37, 40, 43, 46, 49, 52, 55, 58, 61, 64, 67, 70, 73, 76, 79, 82, 85, 88, 91, 94, 97, 100, 103, 106, 109, 112, 115, 118], "structure_before_relaxing_A": {"symbols": ["O", "O", "O", "O", "O", "O", "O", "O", "O", "O", "O", "O", "O", "O", "O", "O", "O", "O", "O", "O", "O", "O", "O", "O", "O", "O", "O", "O", "O", "O", "O", "O", "O", "O", "O", "O", "Al", "Al", "Al", "Ga", "Ga", "Ga", "Al", "Al", "Al", "Ga", "Ga", "Ga", "Ga", "Ga", "Ga", "Ga", "Ga", "Ga", "Ga", "Ga", "Ga", "Ga", "Ga", "Ga", "O", "O", "O", "O", "O", "O", "O", "O", "O", "O", "O", "O", "O", "O", "O", "O", "O", "O", "O", "O", "O", "O", "O", "O", "O", "O", "O", "O", "O", "O", "O", "O", "O", "O", "O", "O", "In", "In", "In", "Al", "Al", "Al", "In", "In", "In", "Al", "Al", "Al", "Al", "Al", "Al", "Ga", "Ga", "Ga", "Ga", "Ga", "Ga", "Ga", "Ga", "Ga"], "cell": [[14.736743, 0.0, 0.0], [0.0, 3.039, 0.0], [5.895061, 0.0, 28.249728]], "positions": [[3.378862, 0.0, 0.982559], [6.817206, 0.0, 5.599374], [10.25555, 0.0, 10.216189], [10.616387, 1.5195, 1.002012], [14.054731, 1.5195, 5.618827], [2.756332, 1.5195, 10.235642], [13.048662, 0.0, 1.018522], [1.750263, 0.0, 5.635337], [5.188607, 0.0, 10.252152], [5.714154, 1.5195, 0.951101], [9.152498, 1.5195, 5.567916], [12.590842, 1.5195, 10.184731], [8.254055, 0.0, 1.183468], [11.692399, 0.0, 5.800283], [15.130743, 0.0, 10.417098], [0.865079, 1.5195, 1.215454], [4.303423, 1.5195, 5.832269], [7.741767, 1.5195, 10.449084], [9.921033, 0.0, 3.433347], [13.359377, 0.0, 8.050162], [16.797721, 0.0, 12.666977], [2.573265, 1.5195, 3.401361], [6.011609, 1.5195, 8.018176], [9.449953, 1.5195, 12.634991], [5.126425, 0.0, 3.598293], [8.564769, 0.0, 8.215108], [12.003113, 0.0, 12.831923], [12.460933, 1.5195, 3.665714], [15.899277, 1.5195, 8.282529], [4.600878, 1.5195, 12.899344], [14.796225, 0.0, 3.634257], [3.497826, 0.0, 8.251072], [6.93617, 0.0, 12.867887], [7.5587, 1.5195, 3.614803], [10.997044, 1.5195, 8.231618], [14.435388, 1.5195, 12.848433], [5.054068, 0.0, 0.006472], [8.492412, 0.0, 4.623287], [11.930756, 0.0, 9.240102], [12.36268, 1.5195, 0.022532], [1.064281, 1.5195, 4.639347], [4.502625, 1.5195, 9.256162], [13.121019, 0.0, 4.610343], [16.559363, 0.0, 9.227158], [5.260964, 0.0, 13.843973], [5.812408, 1.5195, 4.594283], [9.250752, 1.5195, 9.211098], [12.689096, 1.5195, 13.827913], [14.721225, 0.0, 1.770674], [3.422826, 0.0, 6.387489], [6.86117, 0.0, 11.004304], [7.374949, 1.5195, 1.746745], [10.813293, 1.5195, 6.36356], [14.251637, 1.5195, 10.980375], [3.453862, 0.0, 2.846142], [6.892206, 0.0, 7.462957], [10.33055, 0.0, 12.079772], [10.800138, 1.5195, 2.87007], [14.238482, 1.5195, 7.486885], [2.940083, 1.5195, 12.1037], [13.404367, 0.0, 14.951191], [16.843291, 0.0, 19.750952], [5.545472, 0.0, 24.550713], [6.478994, 1.5195, 14.839641], [9.917918, 1.5195, 19.639402], [13.356842, 1.5195, 24.439163], [8.796103, 0.0, 14.773682], [12.235027, 0.0, 19.573443], [15.673951, 0.0, 24.373204], [15.938345, 1.5195, 15.137376], [4.640526, 1.5195, 19.937137], [8.07945, 1.5195, 24.736898], [3.714022, 0.0, 15.199787], [7.152946, 0.0, 19.999548], [10.59187, 0.0, 24.799309], [11.094885, 1.5195, 15.154954], [14.533809, 1.5195, 19.954715], [17.972733, 1.5195, 24.754476], [5.604352, 0.0, 17.271402], [9.043276, 0.0, 22.071163], [12.4822, 0.0, 26.870924], [12.925835, 1.5195, 17.383349], [16.364759, 1.5195, 22.18311], [19.803683, 1.5195, 26.982871], [15.326532, 0.0, 17.764863], [18.765456, 0.0, 22.564624], [7.467637, 0.0, 27.364385], [8.109911, 1.5195, 17.371195], [11.548835, 1.5195, 22.170956], [14.987759, 1.5195, 26.970717], [10.645038, 0.0, 17.49884], [14.083962, 0.0, 22.298601], [17.522886, 0.0, 27.098362], [17.605529, 1.5195, 17.65181], [6.30771, 1.5195, 22.451571], [9.746634, 1.5195, 27.251332], [15.295394, 0.0, 13.876589], [3.997575, 0.0, 18.67635], [7.436499, 0.0, 23.476111], [8.147511, 1.5195, 13.811631], [11.586435, 1.5195, 18.611392], [15.025359, 1.5195, 23.411153], [8.784289, 0.0, 18.602726], [12.223213, 0.0, 23.402487], [15.662137, 0.0, 28.202248], [15.921364, 1.5195, 18.732845], [19.360288, 1.5195, 23.532606], [2.167408, 1.5195, 0.082639], [10.345288, 0.0, 15.689442], [13.784212, 0.0, 20.489203], [17.223136, 0.0, 25.288964], [17.606217, 1.5195, 15.813954], [6.308398, 1.5195, 20.613715], [9.747322, 1.5195, 25.413476], [13.75138, 0.0, 16.803206], [17.190304, 0.0, 21.602967], [5.892485, 0.0, 26.402728], [6.457784, 1.5195, 16.678028], [9.896708, 1.5195, 21.477789], [13.335632, 1.5195, 26.27755]]}, "structure_after_relaxing_A": {"symbols": ["O", "O", "O", "O", "O", "O", "O", "O", "O", "O", "O", "O", "O", "O", "O", "O", "O", "O", "O", "O", "O", "O", "O", "O", "O", "O", "O", "O", "O", "O", "O", "O", "O", "O", "O", "O", "Al", "Al", "Al", "Ga", "Ga", "Ga", "Al", "Al", "Al", "Ga", "Ga", "Ga", "Ga", "Ga", "Ga", "Ga", "Ga", "Ga", "Ga", "Ga", "Ga", "Ga", "Ga", "Ga", "O", "O", "O", "O", "O", "O", "O", "O", "O", "O", "O", "O", "O", "O", "O", "O", "O", "O", "O", "O", "O", "O", "O", "O", "O", "O", "O", "O", "O", "O", "O", "O", "O", "O", "O", "O", "In", "In", "In", "Al", "Al", "Al", "In", "In", "In", "Al", "Al", "Al", "Al", "Al", "Al", "Ga", "Ga", "Ga", "Ga", "Ga", "Ga", "Ga", "Ga", "Ga"], "cell": [[14.736743, 0.0, 0.0], [0.0, 3.039, 0.0], [5.895061, 0.0, 28.249728]], "positions": [[3.293762, 0.0, 0.95284], [6.817206, 0.0, 5.599374], [10.243241, 0.0, 10.227775], [10.795802, 1.5195, 1.018987], [14.054731, 1.5195, 5.618827], [2.778823, 1.5195, 10.202762], [13.136797, 0.0, 0.919313], [1.750263, 0.0, 5.635337], [5.189477, 0.0, 10.289821], [5.603295, 1.5195, 0.915136], [9.152498, 1.5195, 5.567916], [12.572556, 1.5195, 10.16758], [8.033847, 0.0, 1.24136], [11.692399, 0.0, 5.800283], [15.142482, 0.0, 10.444257], [0.934885, 1.5195, 1.201505], [4.303423, 1.5195, 5.832269], [7.724528, 1.5195, 10.438421], [9.912288, 0.0, 3.400372], [13.359377, 0.0, 8.050162], [17.039182, 0.0, 12.607746], [2.592134, 1.5195, 3.416924], [6.011609, 1.5195, 8.018176], [9.37941, 1.5195, 12.646045], [5.133824, 0.0, 3.568711], [8.564769, 0.0, 8.215108], [11.885987, 0.0, 12.929389], [12.476435, 1.5195, 3.678412], [15.899277, 1.5195, 8.282529], [4.739585, 1.5195, 12.935049], [14.80622, 0.0, 3.616099], [3.497826, 0.0, 8.251072], [7.052032, 0.0, 12.921423], [7.541757, 1.5195, 3.649511], [10.997044, 1.5195, 8.231618], [14.245695, 1.5195, 12.81057], [4.960027, 0.0, -0.019847], [8.492412, 0.0, 4.623287], [11.914088, 0.0, 9.236466], [12.487094, 1.5195, -0.11205], [1.064281, 1.5195, 4.639347], [4.518307, 1.5195, 9.247982], [13.13626, 0.0, 4.610244], [16.559363, 0.0, 9.227158], [5.383994, 0.0, 13.872885], [5.802376, 1.5195, 4.608303], [9.250752, 1.5195, 9.211098], [12.524196, 1.5195, 13.953537], [14.771638, 0.0, 1.732817], [3.422826, 0.0, 6.387489], [6.880544, 0.0, 11.060562], [7.197832, 1.5195, 1.816139], [10.813293, 1.5195, 6.36356], [14.221687, 1.5195, 10.953711], [3.443548, 0.0, 2.813689], [6.892206, 0.0, 7.462957], [10.2606, 0.0, 12.105104], [10.830489, 1.5195, 2.883238], [14.238482, 1.5195, 7.486885], [3.142612, 1.5195, 12.034284], [13.485546, 0.0, 14.982396], [16.843291, 0.0, 19.750952], [5.54818, 0.0, 24.537653], [6.328109, 1.5195, 14.842793], [9.917918, 1.5195, 19.639402], [13.310477, 1.5195, 24.494089], [8.723891, 0.0, 14.856085], [12.235027, 0.0, 19.573443], [15.656761, 0.0, 24.350174], [16.095695, 1.5195, 15.104314], [4.640526, 1.5195, 19.937137], [8.076454, 1.5195, 24.76052], [3.961669, 0.0, 15.146219], [7.152946, 0.0, 19.999548], [10.55422, 0.0, 24.747387], [11.034378, 1.5195, 15.188064], [14.533809, 1.5195, 19.954715], [17.968497, 1.5195, 24.744469], [5.652141, 0.0, 17.346171], [9.043276, 0.0, 22.071163], [12.252618, 0.0, 26.940688], [12.922405, 1.5195, 17.379614], [16.364759, 1.5195, 22.18311], [19.876886, 1.5195, 26.959149], [15.338869, 0.0, 17.778522], [18.765456, 0.0, 22.564624], [7.583768, 0.0, 27.276538], [8.122167, 1.5195, 17.347259], [11.548835, 1.5195, 22.170956], [14.836282, 1.5195, 26.98465], [10.646824, 0.0, 17.523039], [14.083962, 0.0, 22.298601], [17.433413, 0.0, 27.040864], [17.65222, 1.5195, 17.592778], [6.30771, 1.5195, 22.451571], [9.914975, 1.5195, 27.268594], [15.364477, 0.0, 13.875412], [3.997575, 0.0, 18.67635], [7.451816, 0.0, 23.475915], [8.039979, 1.5195, 13.932466], [11.586435, 1.5195, 18.611392], [15.003579, 1.5195, 23.411871], [8.768799, 0.0, 18.606132], [12.223213, 0.0, 23.402487], [15.580119, 0.0, 28.190154], [15.936967, 1.5195, 18.726112], [19.360288, 1.5195, 23.532606], [2.326908, 1.5195, -0.035469], [10.297592, 0.0, 15.739434], [13.784212, 0.0, 20.489203], [17.199289, 0.0, 25.233384], [17.793139, 1.5195, 15.727271], [6.308398, 1.5195, 20.613715], [9.766215, 1.5195, 25.425492], [13.767888, 0.0, 16.838825], [17.190304, 0.0, 21.602967], [5.968663, 0.0, 26.365799], [6.44181, 1.5195, 16.682742], [9.896708, 1.5195, 21.477789], [13.147936, 1.5195, 26.359499]]}}, "run_times": ["r²SCAN relaxation of a strained layer in the DFT code, 2 runs (20 atoms): 30 to 34 s each on 16 vCPUs (AMD EPYC, Intel Xeon).", "r²SCAN bands and permittivity of a strained layer in the DFT code, 2 runs (20 atoms): 51 to 53 s each on 16 vCPUs (AMD EPYC).", "r²SCAN, HSE06, dielectric-dependent hybrid and spin–orbit levels of a strained layer in the DFT code, 2 runs (20 atoms): 83 to 96 s each on 16 vCPUs (AMD EPYC).", "r²SCAN relaxation of the superlattice (120 atoms): 62 s on 16 vCPUs (AMD EPYC)."]}